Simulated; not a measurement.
{"formula": "CuGaTe2", "space_group": "R3m", "property": "surface energy and work function", "of": {"face": "(1 0 -1 1)", "terminations": ["half a plane of Cu, with Te at 0.46 Å beneath it as cut", "half a plane of Cu, with Te at 1.31 Å beneath it as cut"]}, "method": {"name": "r²SCAN+rVV10 on a slab", "program": "dft"}, "notes": ["The cut leaves half of one plane on each side, and a face that ends in a whole plane can have very different values.", "The cut breaks 6.7 Cu–Te (2.53 to 2.60 Å) and 3.4 Ga–Te (2.72 Å) bonds per nm², for the two new faces together.", "The slab's two sides differ, so its energy and stress are their means, and any pair of numbers is in the order of the terminations.", "The slab is bare and stoichiometric. A learned potential (PET-OMat) chose its cut and starting positions, from which r²SCAN+rVV10 relaxed it, with its middle held.", "The values leave out spin–orbit coupling.", "The remaining notes are on the crystal's structure and ground state.", "r²SCAN+rVV10 puts Cu's and Ag's filled d levels too high, so such a compound's gap is typically 0.6 to 1.1 eV too narrow, and can close."], "caution": "Some of these results are doubtful; see the notes after them.", "structure": {"cell": {"a": 4.258, "c": 20.685}, "sites": [["Cu", "3a", 0, 0, 0], ["Ga", "3a", 0, 0, 0.4849], ["Te", "3a", 0, 0, 0.3617], ["Te", "3a", 0, 0, 0.8743]], "relaxed_in": "r²SCAN+rVV10", "starting_structure": "a calculated one from the Materials Project", "slab": {"atoms": 32, "thickness_A": 14.5, "surface_cell": {"a": 4.26, "b": 14.01, "gamma": 90.0}}}, "values": {"mean_surface_energy_J_per_m2": null, "work_function_eV": null}, "ground_state": {"method": "r²SCAN+rVV10", "program": "dft", "energy_above_hull_meV_per_atom": 61, "magnetic_order": "none"}, "notes_on_the_results": {"notes": ["More than 3.5 Å below the face, neighbouring atoms move 0.5 Å against each other as the slab relaxes, so it may no longer be a piece of this crystal. So its figures are unreliable, and none is given as a value.", "The remaining notes are on the crystal's structure and ground state.", "The crystal lies 61 meV per atom above another structure of this formula, a measured one (COD 1542204) in space group I-42d."], "on_the_method": {"known_error": "None applies, since it gives no value."}}, "run_times": {"this_property": ["The learned potential PET-OMat, first guess at the structure, which DFT may not use (4 atoms): 6 s on 4 vCPUs (AMD EPYC).", "The learned potential PET-OMat, screening and relaxations of candidate slabs, 3 runs (at most 112 atoms): from 38 s (1 face) to 1.9 min (12 faces) on 16 vCPUs (AMD EPYC), summing to 3.4 min.", "r²SCAN+rVV10 relaxation in a fixed cell, 5 runs (cell with vacuum): from 8 s (8 atoms, 81 k-points, 4 steps) to 3.2 min (32 atoms, 25 k-points, 6 steps) on 16 vCPUs (Intel Xeon), summing to 9.1 min.", "r²SCAN+rVV10 single point, 2 runs: 17 s (8 atoms, 169 k-points, cell with vacuum) and 49 s (4 atoms, 1,690 k-points) on 4 vCPUs (Intel Xeon).", "r²SCAN+rVV10 single point, 7 runs: from 51 s (8 atoms, 1,008 k-points) to 2.4 min (32 atoms, 56 k-points, cell with vacuum) on 16 vCPUs (Intel Xeon), summing to 11 min.", "Together these used 6.2 vCPU-hours.", "These runs were for 5 cuts of its faces together."]}}